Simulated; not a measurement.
{"formula": "Cs3Au3Bi2", "space_group": "R-3m", "property": "Bader charges", "method": {"name": "r²SCAN+rVV10, with Bader's analysis of the density", "program": "our DFT code", "known_error": "In our tests on over 100 crystals, our DFT code's and VASP's mean charges of an element differed by 0.01 e in the median, and by about 0.3 e at most, in perchlorates, where our DFT code's match a calculation with all the electrons."}, "notes": ["A Bader charge is not an oxidation state: in a salt it's usually smaller, and in an alloy it also counts how the atoms share the space.", "Our own script averages the atoms' charges, and gives any maximum of the density on a bond between two like atoms of a non-metal or metalloid to those atoms.", "The values leave out spin–orbit coupling.", "The remaining notes are on the crystal's structure and ground state.", "Without spin–orbit coupling, the gap in r²SCAN+rVV10 of a compound of Pb, Bi or Po can be far wider than the real one, as it is in PbTe and Bi₂Te₃.", "With spin–orbit coupling a gap in r²SCAN+rVV10 is usually too narrow, so it needn't be nearer the real one than the gap without."], "structure": {"cell": {"a": 6.72, "c": 22.559}, "sites": [["Cs", "3a", 0, 0, 0], ["Cs", "6c", 0, 0, 0.4195], ["Au", "9d", 0.5, 0, 0.5], ["Bi", "6c", 0, 0, 0.2526]], "relaxed_in": "r²SCAN+rVV10", "starting_structure": "a calculated one, made by putting other elements into a structure from the Materials Project or the Crystallography Open Database and relaxing it with the learned potential PET-OMat"}, "values": {"mean_charges_e": {"Cs": 0.73, "Au": -0.52, "Bi": -0.32}, "mean_basin_volumes_Å3": {"Cs": 38.3, "Au": 31.5, "Bi": 42.3}}, "ground_state": {"method": "r²SCAN+rVV10", "program": "our DFT code", "energy_above_hull_meV_per_atom": 0, "magnetic_order": "none"}, "run_times": {"this_property": ["Our DFT code, r²SCAN+rVV10 single point with Bader charges (8 atoms, 196 k-points): 50 s on 4 vCPUs (Intel Xeon)."]}}